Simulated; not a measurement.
{"formula": "CsScBr4", "space_group": "C2/c", "property": "Bader charges", "method": {"name": "r²SCAN+rVV10, with Bader's analysis of the density", "program": "our DFT code", "known_error": "In our tests on over 100 crystals, our DFT code's and VASP's mean charges of an element differed by 0.01 e in the median, and by about 0.3 e at most, in perchlorates, where our DFT code's match a calculation with all the electrons."}, "notes": ["A Bader charge is not an oxidation state: in a salt it's usually smaller, and in an alloy it also counts how the atoms share the space.", "Our own script averages the atoms' charges, and gives any maximum of the density on a bond between two like atoms of a non-metal or metalloid to those atoms.", "The remaining notes are on the crystal's structure and ground state.", "The gap of a halide in r²SCAN+rVV10 is typically 25 to 35% too narrow, by our tests."], "caution": "The crystal's structure or ground state is in some doubt; see the notes after the results.", "structure": {"cell": {"a": 10.13, "b": 14.599, "c": 6.708, "beta": 118.76}, "sites": [["Cs", "4e", 0, 0.1282, 0.25], ["Sc", "4e", 0, 0.5807, 0.25], ["Br", "8f", 0.1579, 0.2972, 0.6958], ["Br", "8f", 0.1769, 0.4471, 0.1962]], "relaxed_in": "r²SCAN+rVV10", "starting_structure": "a calculated one from the Alexandria database"}, "values": {"mean_charges_e": {"Cs": 0.87, "Sc": 1.92, "Br": -0.7}, "mean_basin_volumes_Å3": {"Cs": 39.4, "Sc": 10.5, "Br": 39.0}}, "ground_state": {"method": "r²SCAN+rVV10", "program": "our DFT code", "energy_above_hull_meV_per_atom": 73, "magnetic_order": "none"}, "notes_on_the_results": {"notes": ["The basins leave out 5% of the cell, where the density is under 0.001 electrons per bohr³.", "The remaining notes are on the crystal's structure and ground state.", "The crystal's relaxation moved far from the starting structure."]}, "run_times": {"this_property": ["Our DFT code, r²SCAN+rVV10 single point with Bader charges (12 atoms, 90 k-points): 16 s on 16 vCPUs (Intel Xeon)."]}}